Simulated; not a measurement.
{"formula": "CuGaTe4Cl4", "space_group": "P2_1/c", "property": "electric field gradients and quadrupole couplings", "method": {"name": "r²SCAN+rVV10", "program": "dft", "known_error": "In our tests on 74 crystals, 83 quadrupole couplings of various elements lay typically 10% from the measured ones, and within 25% four times in five, though small ones can be far off."}, "notes": ["The gradients are for atoms at rest. Vzz is the tensor's principal value of largest size. A coupling is the size of eQVzz/h, for the isotope's tabulated quadrupole moment Q (Stone, IAEA, INDC(NDS)-0833, 2021). A site's number counts its element's sites in the structure's order.", "Spin–orbit coupling is left out, which can move the gradients at and beside Te. In our tests it moved some heavy elements' by next to nothing, and Bi's in Bi₂Se₃ by over half.", "The remaining notes are on the crystal's structure and ground state.", "r²SCAN+rVV10 puts Cu's and Ag's filled d levels too high, so such a compound's gap is typically 1 to 2 eV too narrow, and can close."], "caution": "Some of these results are doubtful; see the notes after them.", "values": {"sites": {"Cu": {"Vzz_1e21_V_per_m2": 0.9, "asymmetry": 0.75, "Vzz_axis": "at 48° to its shortest bond (to Cl)", "isotope": "63Cu", "quadrupole_coupling_size_MHz": 4.79, "highest_NQR_line_MHz": 2.61}, "Ga": {"Vzz_1e21_V_per_m2": 5.4, "asymmetry": 0.28, "isotope": "69Ga", "quadrupole_coupling_size_MHz": 22.3, "highest_NQR_line_MHz": 11.3}, "Te1": {"Vzz_1e21_V_per_m2": -68.0, "asymmetry": 0.49}, "Te2": {"Vzz_1e21_V_per_m2": -75.5, "asymmetry": 0.08}, "Te3": {"Vzz_1e21_V_per_m2": -64.3, "asymmetry": 0.54}, "Te4": {"Vzz_1e21_V_per_m2": -70.5, "asymmetry": 0.51}, "Cl1": {"Vzz_1e21_V_per_m2": 11.8, "asymmetry": 0.84, "isotope": "35Cl", "quadrupole_coupling_size_MHz": 23.3, "highest_NQR_line_MHz": 12.9}, "Cl2": {"Vzz_1e21_V_per_m2": 16.9, "asymmetry": 0.09, "isotope": "35Cl", "quadrupole_coupling_size_MHz": 33.3, "highest_NQR_line_MHz": 16.7}, "Cl3": {"Vzz_1e21_V_per_m2": 17.5, "asymmetry": 0.18, "isotope": "35Cl", "quadrupole_coupling_size_MHz": 34.5, "highest_NQR_line_MHz": 17.3}, "Cl4": {"Vzz_1e21_V_per_m2": 18.4, "asymmetry": 0.19, "isotope": "35Cl", "quadrupole_coupling_size_MHz": 36.3, "highest_NQR_line_MHz": 18.3}}}, "structure": {"cell": {"a": 11.056, "b": 6.839, "c": 16.653, "beta": 112.78}, "sites": [["Cu", "4e", 0.0463, 0.2302, 0.3601], ["Ga", "4e", 0.3536, 0.2403, 0.0558], ["Te", "4e", 0.0214, 0.5882, 0.3913], ["Te", "4e", 0.1788, 0.1822, 0.2657], ["Te", "4e", 0.1807, 0.58, 0.2018], ["Te", "4e", 0.2347, 0.7432, 0.3602], ["Cl", "4e", 0.1666, 0.0829, 0.4998], ["Cl", "4e", 0.2891, 0.5469, 0.5808], ["Cl", "4e", 0.4305, 0.2428, 0.9542], ["Cl", "4e", 0.4844, 0.1273, 0.6754]], "relaxed_in": "r²SCAN+rVV10", "starting_structure": "a calculated one from the Materials Cloud three-dimensional crystals database, as copied in the data set Massive Atomic Diversity"}, "ground_state": {"method": "r²SCAN+rVV10", "program": "dft", "energy_above_hull_meV_per_atom": 0, "magnetic_order": "none"}, "notes_on_the_results": {"notes": ["By Löwdin's projections, Cu's d orbitals hold 9.80 electrons, and dxy + dx²−y² − (dxz + dyz)/2 − dz² is 0.00, with z along the axis of Vzz. These counts move charge from anions to cations, so they compare only between sites with like neighbours, and to about 0.03 electron. A positive imbalance makes Vzz more positive, but uneven p orbitals, which aren't counted, often outweigh it.", "Where the asymmetry is near 1, Vzz's sign and axis say little."]}, "run_times": {"this_property": ["r²SCAN+rVV10 single point with electric field gradients (40 atoms, 36 k-points): 48 s on 16 vCPUs (AMD EPYC).", "r²SCAN+rVV10 single point (40 atoms, 36 k-points): 64 s on 16 vCPUs (AMD EPYC).", "Together these used 30 vCPU-minutes."]}}